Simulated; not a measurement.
{"formula": "Sr2LaMoO6", "space_group": "C2/m", "property": "phonon spectrum", "method": {"name": "harmonic phonons by finite displacements in r²SCAN+U", "program": "Our DFT code for the forces and phonopy 4.13 for the dynamical matrices, with our own scripts for the force constants, their interpolation and the sums", "known_error": "In our tests of r²SCAN, 11 of 136 crystals with a measured structure had an imaginary mode, and in 7 crystals whose lowest mode was at 20i to 73i cm⁻¹, VASP's lay within 9 cm⁻¹ of it. Those tests had phonopy's usual interpolation, and not this one, which hasn't been tested against measurement. It's least sure for the softest sound waves, which it can make too stiff or too soft, above all in layers, chains or molecules."}, "notes": ["The force constants are from frozen waves at 8 distinct wavevectors, on a superlattice that is at least 11 Å across.", "Its magnetic state has less symmetry than its space group, as has any distortion that comes with it, which can split modes, and where it makes two kinds of one named point, the softer is listed.", "The LO–TO splitting is from Born charges and ε∞ found by perturbation theory in our DFT code with PBEsol+U, on the crystal as relaxed in PBEsol+U, with a U of 4.38 eV on Mo, so the longitudinal modes and the highest frequency are less sure than the rest.", "The zone's boundary is listed only where a wave doubles the cell.", "A negative frequency is an imaginary one.", "Wavevectors q are in the reciprocal axes of the conventional cell.", "The remaining notes are on the crystal's structure and ground state.", "The gap in r²SCAN+U may be too narrow, but a U on Mo or W can also open a gap in a crystal that is really a metal.", "r²SCAN+U can choose the wrong magnetic order, or give one to a crystal that really has none.", "A U can give moments to a compound with one d electron that really has none, as it does the metal SrVO₃, and VO₂, whose ions really pair."], "caution": "Some of these results are doubtful; see the notes after them.", "values": {"has_imaginary_modes": true, "most_imaginary_frequency_cm-1": -69, "most_imaginary_at": "q = (1, 0, 0)", "highest_frequency_cm-1": 750, "optical_frequencies_at_gamma_cm-1": [37, 89, 126, 133, 141, 148, 149, 153, 166, 174, 198, 219, 238, 277, 292, 318, 329, 347, 348, 364, 402, 445, 465, 473, 509, 530, 750], "frequencies_at_zone_boundary_cm-1": {"q = (1, 0, 0)": [-69, 44, 60, 86, 103, 107, 118, 127, 132, 133, 152, 178, 185, 222, 244, 263, 288, 292, 319, 352, 355, 356, 419, 425, 446, 467, 526, 532, 654, 737], "q = (1, 0, 1/2)": [-29, 51, 67, 75, 80, 95, 118, 126, 165, 178, 184, 191, 194, 198, 204, 223, 292, 308, 338, 340, 349, 374, 392, 430, 476, 487, 506, 511, 686, 731], "q = (1/2, 1/2, 0)": [-26, 60, 78, 88, 100, 121, 134, 139, 154, 166, 178, 189, 193, 212, 229, 232, 277, 294, 316, 342, 353, 374, 394, 406, 482, 487, 487, 524, 696, 732], "q = (0, 0, 1/2)": [29, 36, 67, 87, 96, 107, 121, 138, 146, 158, 172, 190, 201, 202, 210, 238, 267, 289, 327, 330, 336, 349, 416, 423, 472, 492, 511, 512, 696, 742], "q = (1/2, 1/2, 1/2)": [49, 61, 89, 98, 101, 104, 112, 125, 142, 152, 157, 177, 196, 218, 227, 233, 255, 287, 305, 355, 358, 364, 409, 412, 454, 468, 496, 515, 657, 738]}, "dispersion_cm-1": {"(ζ, 0, 0)": {"ζ = 0": [0, 0, 0, 37, 89, 130, 133, 141, 148, 153, 165, 174, 196, 218, 219, 238, 277, 307, 329, 345, 348, 364, 379, 402, 445, 473, 509, 530, 677, 750], "ζ = 1/2*": [-51, 48, 63, 88, 94, 115, 128, 133, 140, 151, 152, 174, 187, 219, 240, 246, 271, 300, 327, 343, 359, 362, 404, 411, 452, 481, 504, 531, 678, 744], "ζ = 1": [-69, 44, 60, 86, 103, 107, 118, 127, 132, 133, 152, 178, 185, 222, 244, 263, 288, 292, 319, 352, 355, 356, 419, 425, 446, 467, 526, 532, 654, 737]}, "(0, ζ, 0)": {"ζ = 0": [0, 0, 0, 89, 125, 126, 133, 141, 149, 153, 166, 168, 174, 198, 220, 252, 277, 292, 318, 347, 348, 360, 364, 402, 465, 473, 509, 530, 649, 750], "ζ = 1/2*": [45, 59, 77, 87, 104, 106, 131, 136, 142, 168, 181, 194, 201, 210, 225, 241, 271, 294, 314, 330, 344, 384, 399, 408, 473, 486, 489, 529, 668, 738], "ζ = 1": [-69, 44, 60, 86, 103, 107, 118, 127, 132, 133, 152, 178, 185, 222, 244, 263, 288, 292, 319, 352, 355, 356, 419, 425, 446, 467, 526, 532, 654, 737]}, "(0, 0, ζ)": {"ζ = 0": [0, 0, 0, 37, 89, 131, 133, 141, 148, 153, 163, 168, 174, 219, 229, 238, 277, 293, 329, 336, 348, 364, 392, 402, 445, 467, 509, 530, 682, 750], "ζ = 1/4*": [-24, 50, 74, 84, 89, 118, 127, 133, 137, 152, 159, 176, 176, 221, 226, 253, 259, 290, 327, 329, 344, 360, 404, 415, 457, 480, 509, 523, 688, 748], "ζ = 7/24*": [-24, 57, 69, 92, 93, 110, 125, 137, 138, 152, 157, 177, 181, 220, 223, 254, 257, 289, 327, 328, 342, 358, 407, 418, 460, 483, 509, 520, 689, 747], "ζ = 1/2": [29, 36, 67, 87, 96, 107, 121, 138, 146, 158, 172, 190, 201, 202, 210, 238, 267, 289, 327, 330, 336, 349, 416, 423, 472, 492, 511, 512, 696, 742]}}, "density_of_states": {"bin_width_cm-1": 40, "percent_of_modes": [1, 8, 11, 12, 10, 9, 4, 6, 9, 4, 5, 5, 6, 2, 0, 0, 2, 1, 3], "percent_imaginary": 1.1}, "mean_frequency_cm-1": null, "zero_point_energy_meV_per_atom": null, "vibrational_entropy_J_per_K_mol_atoms": null, "isochoric_heat_capacity_J_per_K_mol_atoms": null}, "structure": {"cell": {"a": 10.136, "b": 5.989, "c": 6.01, "beta": 124.53}, "sites": [["Sr", "4i", 0.2452, 0, 0.7202], ["La", "2a", 0, 0, 0], ["Mo", "2d", 0, 0.5, 0.5], ["O", "4i", 0.285, 0, 0.1799], ["O", "8j", 0.0621, 0.2646, 0.3349]], "relaxed_in": "r²SCAN+U (U = 2.7 eV on Mo)", "starting_structure": "a calculated one from the Alexandria database"}, "ground_state": {"method": "r²SCAN+U", "program": "our DFT code", "energy_above_hull_meV_per_atom": 56, "magnetic_order": "antiferromagnetic"}, "notes_on_the_results": {"notes": ["For the interpolation, each force constant, apart from the dipoles' part, which is summed by Ewald's method, is shared among its pair's periodic images, with weights that fall as the seventh power of their distance, and the shares are then adjusted to meet Born and Huang's conditions of rotational invariance and zero stress. That leaves the modes at the superlattice's own wavevectors as they were calculated.", "There are imaginary modes at 4 of the 8 wavevectors that were calculated. The lowest calculated mode is 69i cm⁻¹ at the zone-boundary point q = (1, 0, 0). It has 57% of its kinetic energy on Sr and 43% on O, and moves the atoms mostly along b. O moves furthest. So the crystal would distort at 0 K, unless zero-point motion prevents it. Heat can make such a structure stable, which harmonic phonons can't show.", "The optical frequencies at Γ are without the shift of the longitudinal modes, which takes none above the highest.", "The sums over the modes don't count as values, since they need every mode to be real. With every imaginary mode, which is 1.1% of all, taken as a real one of the same size, the sums over the zone give a mean frequency of 279 cm⁻¹, a zero-point energy of 51.9 meV per atom, and at 298 K an entropy of 26.0 and a heat capacity of 20.8 J/(K·mol of atoms). The lowest gap in the spectrum runs from 434 to 445 cm⁻¹.", "The forces are those of its calculated antiferromagnetic order at 0 K.", "The dispersion's lines are in the reciprocal axes of the conventional cell, and run from Γ up to the wave that doubles the primitive cell. A point with * is interpolated, which is least sure for the lowest branches, and can make a real mode imaginary, or an imaginary one real. At ζ = 0 the longitudinal modes have their shift for that direction. The moments make some equivalent directions unlike. Each line is only one of those, and its indices don't say which.", "The remaining notes are on the crystal's structure and ground state.", "Another structure of this formula, one built by analogy with a form of Sr₂GdMoO₆, in space group P2_1/c, lies 9 meV per atom below the crystal."]}, "run_times": {"this_property": ["Our DFT code, r²SCAN+U single point, 151 runs (spin-polarised): from 24 s (20 atoms, 96 k-points) to 83 s (40 atoms, 48 k-points) on 16 vCPUs (AMD EPYC), summing to 2.2 h.", "Our DFT code, PBEsol+U single point, 4 runs (20 atoms, spin-polarised): from 13 s (24 k-points, light settings) to 24 s (36 k-points) on 4 vCPUs (AMD EPYC), summing to 70 s.", "Our DFT code, PBEsol+U single point (20 atoms, 140 k-points, spin-polarised): 23 s on 16 vCPUs (AMD EPYC).", "Our DFT code, PBEsol+U search for the lowest filling of the orbitals, 2 runs (20 atoms, 8 k-points, spin-polarised, light settings): 14 to 64 s each on 4 vCPUs (AMD EPYC).", "Our DFT code, PBEsol+U relaxation (20 atoms, 36 k-points, spin-polarised, 8 steps): 22 s on 16 vCPUs (AMD EPYC).", "Our DFT code, PBEsol+U single point with band energies, 2 runs (20 atoms, 140 k-points, spin-polarised): 25 s (bands at 51 k-points) and 34 s (bands at 131 k-points) on 16 vCPUs (AMD EPYC).", "Our DFT code, PBEsol+U DFPT permittivity and Born charges with their ground state (20 atoms, 84 k-points, further k-points of its own for the field's response, spin-polarised): 79 s on 16 vCPUs (AMD EPYC).", "phonopy, phonon spectrum and thermal properties from given force constants (10 atoms): 5 s on 4 vCPUs (AMD EPYC).", "phonopy, phonon spectrum and thermal properties from given force constants (10 atoms): 26 s on 1 vCPU (Intel Xeon).", "phonopy, phonon density of states from given force constants (10 atoms): 10 s on 1 vCPU (Intel Xeon).", "phonopy, phonon dispersion from given force constants (10 atoms): 1 s on 1 vCPU (Intel Xeon).", "Together these used 37 vCPU-hours."]}}